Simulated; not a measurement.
{"formula": "AgInS2", "space_group": "I-42d", "property": "each d shell's own U and V, and the gap and moments with them", "method": {"name": "linear response for U and V in r²SCAN, starting from the crystal as relaxed in r²SCAN", "program": "dft", "settings": {"element": "Ag"}, "run_in": "r²SCAN+U+V", "as_run": ["Linear response in the DFT code, in r²SCAN, gives this crystal no U. Ag has a full d shell, with every orbital at least 98% filled, and a full shell barely responds to a shift of its levels, so that a U from it would mean nothing."], "in_general": "U, the repulsion within a d shell, and V, that with the ligands' p shells, come from their occupations' response to shifted levels, self-consistently in r²SCAN, on the ground state's structure and magnetic order. A U belongs to its functional and orbitals, here the 2+ ions'. Gaps missed measured ones by 0.4 eV on average in chlorides, bromides and chalcogenides, and 1 in oxides. MnF₂'s is over 3 eV too narrow. The DFT code calculates the states, their responses and each U and V. Our own scripts take means, gaps and orbitals' shares from its outputs, and the middle of any V that it gives only as a range."}, "values": {"mean_U_by_linear_response_in_r²SCAN_in_eV": null, "mean_V_to_the_ligands_by_linear_response_in_r²SCAN_in_eV": null, "band_gap_by_r²SCAN+U+V_in_eV": null, "band_gap_by_r²SCAN+U_with_its_own_U_and_no_V_in_eV": null, "largest_moment_of_an_atom_by_r²SCAN+U+V_in_μB": null}, "structure": {"cell": {"a": 5.897, "c": 11.328}, "sites": [["Ag", "4a", 0, 0, 0], ["In", "4b", 0, 0, 0.5], ["S", "8d", 0.2618, 0.25, 0.125]], "relaxed_in": "r²SCAN", "starting_structure": "a measured one from the Crystallography Open Database"}, "notes_on_the_results": {"notes": ["Linear response in the DFT code, in r²SCAN, gives this crystal no U. Ag has a full d shell, with every orbital at least 98% filled, and a full shell barely responds to a shift of its levels, so that a U from it would mean nothing."]}, "run_times": {"this_calculation": ["r²SCAN+U+V ground state (8 atoms, 2×2×2 k-mesh): 8 s on 4 vCPUs (Intel Xeon)."]}}